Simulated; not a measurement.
{"series": "Kinks every 3 periods in the step along [-111] between the (211) terraces of bcc crystals", "what_changes": "the crystal", "about": "These values are gathered from the members' own records, and the series may have further members that aren't given here. A pair of members is compared in the methods that have both. The methods disagree on it if two put it in opposite orders, each by more than any stated margin, and it's otherwise too close to tell if one is within that margin. Signs are counted likewise. A percentage is null where the mean size is within the margin. Agreement between methods doesn't show that they're right.", "quantities": [{"quantity": "the kink's energy, in meV", "methods_and_checks": ["Single points in VASP on PBEsol's structures, each stretched to the method's own bulk lattice, at 0 K and with no reconstruction. The slabs are about 12.5 Å thick, with 0.3 eV of smearing. The method missed our check against ten measured kink energies: r²SCAN+rVV10 was within about 35% on Cu, Ag and Ni, up to 53% high on Pt, and far off on Pb. It was far off on TiN too, in a comparison that isn't like for like."], "members": [{"member": "Mo", "r²SCAN+rVV10": 297.0, "PBEsol": 280.0, "RPBE": 248.0, "LDA": 283.0}, {"member": "W", "r²SCAN+rVV10": 444.0, "PBEsol": 418.0, "RPBE": 383.0, "LDA": 420.0}], "agreement": {"margin": 15.0, "all methods": {"on_each_member's_sign": {"agree": 2, "disagree": 0}, "on_each_pair's_order": {"agree": 1, "disagree": 0}}, "PBEsol against r²SCAN+rVV10": {"on_each_member's_sign": {"agree": 2, "disagree": 0}, "on_each_pair's_order": {"agree": 1, "disagree": 0}, "mean_difference": -21.5, "mean_absolute_difference_as_percent_of_the_mean_size": 5.8, "mean_absolute_difference_in_changes_between_members_as_percent_of_their_mean_size": 6.1}, "RPBE against r²SCAN+rVV10": {"on_each_member's_sign": {"agree": 2, "disagree": 0}, "on_each_pair's_order": {"agree": 1, "disagree": 0}, "mean_difference": -55.0, "mean_absolute_difference_as_percent_of_the_mean_size": 14.8, "mean_absolute_difference_in_changes_between_members_as_percent_of_their_mean_size": 8.2}, "LDA against r²SCAN+rVV10": {"on_each_member's_sign": {"agree": 2, "disagree": 0}, "on_each_pair's_order": {"agree": 1, "disagree": 0}, "mean_difference": -19.0, "mean_absolute_difference_as_percent_of_the_mean_size": 5.1, "mean_absolute_difference_in_changes_between_members_as_percent_of_their_mean_size": 6.8}}}]}